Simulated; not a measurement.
{"formula": "LaNiO2", "space_group": "P4/mmm", "property": "the elastic constants, and the bulk, shear and Young's moduli", "method": {"name": "small strains, starting from the crystal as relaxed in r²SCAN+D3", "program": "our DFT code", "run_in": "r²SCAN+D3", "as_run": ["Our DFT code strained the relaxed crystal, in r²SCAN+D3."], "in_general": "The cell is strained slightly along each independent direction, its atoms are relaxed, and the elastic constants are read from the stresses, in the ground state's own method and magnetic order. The moduli are Hill's means for a dense polycrystal at 0 K. They say how a perfect crystal gives at first, and nothing of when it yields or breaks. Our DFT code, VASP or ABINIT gives the forces and stresses, and our own scripts fit the constants to them. Outside our DFT code they also relax the atoms, and they correct VASP's stress for its cutoff.", "caveats": ["The ground state's runs didn't search the filling of the open d or f shell, so a state of lower energy, perhaps with a gap, may have been missed."]}, "notes": ["Our DFT code strained the relaxed crystal, in r²SCAN+D3."], "values": {"bulk_modulus_in_GPa": 164, "shear_modulus_in_GPa": 76, "Young's_modulus_in_GPa": 197}, "structure": {"cell": {"a": 3.943, "c": 3.342}, "sites": [["La", "1a", 0, 0, 0], ["Ni", "1d", 0.5, 0.5, 0.5], ["O", "2e", 0, 0.5, 0.5]], "relaxed_in": "r²SCAN+D3", "starting_structure": "a calculated one from the Materials Project"}, "notes_on_the_results": {"notes": ["Elastic constants in GPa (atoms relaxed under strains of about 2%, x along a and y in the plane of a and b): C₁₁ = 332, C₁₂ = 143, C₁₃ = 71.7, C₃₃ = 265, C₄₄ = 49.7, C₆₆ = 91.1.", "A polycrystal, by Hill's mean: bulk modulus 164 GPa, shear modulus 76.0 GPa, Young's modulus 197 GPa, Poisson's ratio 0.30."]}, "run_times": {"this_calculation": ["Our DFT code, r²SCAN+D3 relaxation in a fixed cell for the elastic constants, 5 runs (8 atoms, 2,880 k-points, spin-polarised, 1 step): 78 s to 4.4 min each on 16 vCPUs, summing to 14 min."]}}